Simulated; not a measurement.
{"formula": "RhSF", "space_group": "P3m1", "property": "one free layer's structure and bands, and the energy to peel it off the crystal", "method": {"name": "r²SCAN+rVV10", "program": "dft", "known_error": "In our tests its exfoliation energies lay within the wide scatter of measurements for three crystals and 35% under the one measurement for a fourth, the gaps of 11 monolayers were on average a fifth narrower than tunnelling spectra give on a substrate (which itself narrows them), and the ionisation energies of three dichalcogenides were within 0.15 eV of the usual values on a substrate, so that with the narrow gaps their affinities came out 0.4 to 0.6 eV too large, while wide-gap BN's ionisation energy was 1.5 eV too small."}, "notes": ["A layer's two faces differ, and the crystal's layers all point one way, so the free layer's energy includes that of the field across it, which the crystal lacks.", "The layer is polar, so its ionisation energies and affinities are for its lower face and then its upper one, by the heights in its structure.", "The layer's values leave out spin–orbit coupling.", "The shortest contact between the crystal's layers is S–F.", "The layer was relaxed with about 14 Å of vacuum between its images, keeping its symmetry, and wasn't tested for distortions or unstable vibrations. Its cell is converged to about 0.3% by its stress, with any steps made between relaxations in fixed cells.", "The space group and the ground state are the bulk crystal's, as are the sizes of the errors in the later notes, though their warnings about the method hold for the layer too.", "The remaining notes are on the crystal's structure and ground state.", "In our tests on compounds of Rh, Ir, Pd, Pt or Au with oxygen or a halogen, the gap in r²SCAN+rVV10 was typically 30 to 50% narrower than HSE06's, which may itself be too wide."], "caution": "Some of these results are doubtful; see the notes after them.", "structure": {"free_layer": {"layer_group_in_its_standard_setting": "p3m1", "cell": {"a": 3.276, "b": 3.276, "gamma": 120.0}, "columns": ["element", "x", "y", "height_Å"], "atoms": [["Rh", 0.0, 0.0, -0.011], ["S", 0.6667, 0.3333, 1.175], ["F", 0.3333, 0.6667, -1.175]], "relaxed_in": "r²SCAN+rVV10"}, "bulk_crystal": {"cell": {"a": 3.276, "c": 4.817}, "sites": [["Rh", "1a", 0, 0, 0], ["S", "1b", "1/3", "2/3", 0.2467], ["F", "1c", "2/3", "1/3", 0.7524]], "relaxed_in": "r²SCAN+rVV10", "starting_structure": "a guess, made by putting other elements into another crystal's structure, and relaxing or resizing it with learned potentials"}}, "values": {"exfoliation_energy_meV_per_Å2": 26.1, "exfoliation_energy_meV_per_atom": 81, "layer_band_gap_eV": 1.82, "layer_gap_is_direct": false, "layer_least_direct_gap_eV": 2.28, "layer_valence_top_at": "Γ", "layer_conduction_bottom_at": "K", "layer_ionisation_energy_eV": [7.54, 6.21], "layer_electron_affinity_eV": [5.72, 4.39], "layer_step_in_vacuum_level_eV": 1.33, "layer_magnetic_order": "none", "layer_thickness_between_outermost_nuclei_Å": 2.35, "layer_strain_when_freed_percent": 0.0, "layer_spacing_in_the_crystal_Å": 4.82, "shortest_contact_between_layers_Å": 3.08}, "ground_state": {"method": "r²SCAN+rVV10", "program": "dft", "energy_above_hull_meV_per_atom": 0, "magnetic_order": "none"}, "notes_on_the_results": {"notes": ["Where the edges lie is less sure than the gap, since other valleys may come close.", "The layer's gap in HSE06 isn't given, since that is set up only for a layer with a gap of its own whose two faces' vacuum levels differ by under 0.5 eV."]}, "run_times": {"this_property": ["r²SCAN+rVV10 single point, 7 runs (3 atoms): from 5 s to 8 s (both of those: 294 k-points) on 4 vCPUs (AMD EPYC), summing to 45 s.", "r²SCAN+rVV10 relaxation in a fixed cell, 2 runs (3 atoms, 49 k-points, cell with vacuum): 6 s (4 steps) and 7 s (5 steps) on 4 vCPUs (AMD EPYC).", "r²SCAN+rVV10 single point with band energies, 2 runs (3 atoms, 49 k-points, cell with vacuum): 9 s (bands at 22 k-points) and 10 s (bands at 72 k-points) on 4 vCPUs (AMD EPYC).", "Together these used 5.1 vCPU-minutes."]}}